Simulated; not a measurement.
{"title": "Selective deposition: HfCl₄ [hafnium tetrachloride] on a layer of the inhibitor benzaldehyde on bare W(110)", "layer": {"each_molecule_binds_by": "benzaldehyde → C₇H₅O* + ½ H₂", "molecules_in_the_full_cell": 3, "molecules_per_nm2": 2.0, "note": "The layer is taken as given here, whether or not it would form and last at a process's temperature."}, "notation": "A star marks what is bound to the surface, and an inhibitor's group is written as its formula in square brackets.", "series": [{"series": "Selective deposition: HfCl₄ [hafnium tetrachloride] on a layer of benzaldehyde on each surface", "what_changes": "the surface"}, {"series": "Selective deposition: each precursor on a layer of benzaldehyde on bare W(110)", "what_changes": "the precursor"}, {"series": "Selective deposition: HfCl₄ [hafnium tetrachloride] on a layer of each inhibitor on bare W(110)", "what_changes": "the inhibitor"}], "method": {"slab": "The slab was cut from the bulk crystal, with 4 atomic layers. The lowest 2 are held at the bulk's places. Its pattern was then repeated in a wider cell. Learned potentials proposed the layer's packing. For this record DFT relaxed all but the 42 held atoms of the slab's 123 (W₈₄C₂₁H₁₅O₃), in a periodic cell of 12.94 by 12.94 Å at 118° (1.48 nm²) that is 25 Å high. Those atoms and that height are the full layer's.", "dft": "Plane-wave PAW DFT, with a cutoff of 540 eV (around which the plane waves fade out), a 2×2 mesh of k-points shifted from Γ by 0.5 and 0.5 of a step, Gaussian smearing of 0.2 eV and a dipole correction. Each gas is one molecule in a box, at the same cutoff. Structures were converged on r²SCAN+rVV10's own forces, to 0.05 eV/Å, or at worst 0.1, unless a doubt says otherwise, by our optimiser, in which a learned potential only chooses the next point. Each energy is then a single point with a search for lower electronic states, magnetic ones included. The values in optB88-vdW and rev-vdW-DF2 are such single points on r²SCAN+rVV10's structures, and not those methods' own minima or saddles.", "search": "The structures were proposed by the potential PET-MAD (PET-MAD-S 1.6, learned from r²SCAN without spin), with D3(BJ) added. For binding, the whole precursor was dropped on the layer from up to 32 starts, and the lowest were briefly annealed with the layer. A reaction's own start counts as bound too, unless the potential's way in to it has a hump that would hinder it. A lower start behind such a hump is noted, or listed as a reaction if it binds by over 1.8 eV. Each search's energies count from the lowest, in DFT, of a few forms of the layer alone, among them any lower one that it had itself made. These reactions were searched, unless a note says otherwise: the sort that is fastest on the clean face and up to two others, at the roomiest places that the layer leaves, and the likeliest of a few sorts of attack on the inhibitor. For each, the precursor was lowered into the layer from up to 32 starts, held with its bonds half made, and annealed. The lowest structures were climbed to saddles, or scanned along those bonds. Where the top was low, the precursor was also drawn back out by stages, to look for a higher point on its way in. DFT then converged the best path's top and its products, but didn't follow the path between them. A saddle has a negative curvature in DFT along the reacting bonds, and may have soft unstable motions besides. Where none was reached, the top is a structure that springs held, without the springs' energy, which can lie above or below the true saddle. Where the way in has a top too, the values are for the one whose free energy at 500 K is estimated to be higher, and each rate takes whichever is higher by its own method and temperature. A second learned potential also annealed some of the best structures, and its structure is used where DFT found that clearly lower. A lower pose or path, or another reaction altogether, may exist.", "warnings": "The optimiser's points go through the program's interface for dynamics, which can warn of a trajectory's energy whenever the search jumps to an unrelated structure. A real change of electronic state at a given structure shows against its single point, and is then listed as a doubt.", "states": "All of these are r²SCAN+rVV10's, unless a key names another method. An atom's number is its place in the cell, and a bonded neighbour is any atom within about 1.3 times the sum of the covalent radii, which at a saddle can be a mere contact. Energies count from the surface before the step, with any arriving gas far away. The dipole is the whole cell's, and is positive where its positive end is on top. The room above a site is the mean distance to the inhibitors' nearest heavy atom from points 1.5, 3 and 4.5 Å above it, each counted up to 6 Å. Positions are those of the precursor and the atoms that hold it, with the vacuum along +z.", "rates": "Rates are by transition-state theory, from each named method's energies on r²SCAN+rVV10's structures, with a value for each temperature. The spread is the range of the methods' logarithms. rev-vdW-DF2 and optB88-vdW are close kin, so their agreement shows little. Gases are ideal, with their translation, rigid rotation, symmetry number and spin. Vibrations from the clean face are r²SCAN+rVV10's harmonic ones for the same sort of state without the inhibitor, so they leave out any entropy that crowding takes. Estimated vibrations come from a rule of ours, which turns a gas's rigid motions into soft vibrations and is fitted to calculated ones, so their prefactors are only typical ones. On 919 calculated states, most of them outside that fit, it misses the free energy's thermal part by 12% on average (about 13-fold in a rate at 280 °C), and by far more with bulky ligands, so it's shifted to match a like calculated state where there is one. Every site is taken to cover 0.2 nm², to match the calculated one, to ignore its neighbours and to trap each molecule that strikes it while it's empty. Desorption follows from that by detailed balance. “At once” marks a constant over kT/h, about 10¹³ s⁻¹, where this theory fails and no spread is given. A reaction's rate is how fast an unreacted site is converted for good, if that were its only reaction. A product can fall back until its by-product leaves, or until a further step uses it up, which is assumed to take a second. Only the time that a site spends unreacted is counted, so a rate can exceed that step's. A reaction with no barrier, whose product lies below the bound molecule, is taken straight from the gas, with no wait as that molecule, so its rate is an upper limit. The rate includes the wait for a molecule, so it can't exceed the collisions, and methods that all reach that limit may still differ on the barrier. Tunnelling, other conformers and a weakly bound molecule's free gliding are left out, so the spread isn't the whole error. These are single steps on an ideal face, and not rates of growth."}, "known_errors": ["This method's transition states missed our check against measurements: r²SCAN+rVV10 put 18 of 19, mostly of small molecules on silicon and metals, lower against the gas than experiments do, and was off by 0.38 eV on average (76% of their mean size, or 3.7 decades in a rate at 250 °C), and rev-vdW-DF2 by 0.30 eV (59%). A second check judged r²SCAN+rVV10's mean errors by pass marks that we fixed beforehand. Its measurements are mostly of small molecules, and its desorptions mostly of weakly bound ones, near 200 K. The 55 free-energy barriers to desorption from metals were 22% off, mostly too high, which passes, but is no better than guessing one value for all (rev-vdW-DF2 was 30% off, mostly too low, and misses). Without Au and Ag r²SCAN+rVV10's error is 32%, which would miss. The 31 on bare oxides and graphite were 18% off, which passes (rev-vdW-DF2 was 29% off, and misses). The 20 prefactors of desorption were 1.5 decades off, mostly too high, which only just passes, but is no better than guessing one value for all. The 16 free-energy barriers to a first reaction on metals were 26% off, mostly too low, which misses (rev-vdW-DF2 was 26% off, mostly too low, and misses). The 14 free-energy barriers to a layer's decomposition on metals were 51% off, mostly too high, which misses, and is no better than guessing one value for all (rev-vdW-DF2 was 50% off, and misses). The worst was four times too high, in a perfect layer that left its fragments no free site, and 3 more layers gave no value. The 10 chances that a precursor reacts at a collision were 4.2 decades off, too high in 8, which misses, and is no better than guessing one value for all (rev-vdW-DF2 was 4.0 decades off, too high in 8, and misses). About half of those references are our estimates from the dose that saturates a face, whereas the calculation is for its best site. The 12 chances that H₂ or CH₄ reacts at a collision with a metal were 1.6 decades off, too high in 12, which passes (rev-vdW-DF2 was 1.0 decades off, too high in 10, and passes). The 43 full layers' densities were 27% off, which misses. On metals the outcome was right for 42 of 43 molecules that react on heating, and 18 of 27 that leave whole, which misses. Another 5 of its slowest cases hadn't ended. No rate was checked for a precursor of Mo, Ru or Hf, on a native oxide, or for any precursor on a layer.", "The layer is one packing in a small periodic cell, on an ideal slab, and a missing molecule repeats in every cell. A real layer has a range of gaps, and boundaries and dirt, and can spread aside to make room. A co-reactant can also change it, as by hydrolysing a silane's remaining ligands. So these numbers don't say whether a real film grows. No barrier in a layer has been checked against a measurement.", "Forty cases on layers were searched again, from another seed and with twice the effort. In r²SCAN+rVV10, 76 bound states moved by 0.06 eV on average (5% of the binding), and three were lower by 0.2 to 0.9 eV. 126 reactions' tops moved by 0.15 eV (13% of their mean distance from the gas's level): 12 were lower by 0.2 to 1.3 eV, and 14 higher by 0.2 to 1.0. So the fastest rate at 250 °C moved over a hundredfold on 17 of 75 faces. Both searches share their potentials and their rules for sites, and can miss the same path.", "Outside the rates, energies are electronic ones, extrapolated to no smearing, with no zero-point, thermal or entropy terms and no spin–orbit coupling. They hold for this slab and coverage, and the slab's size wasn't varied for this case.", "These are calculated steps on ideal slabs, and no forecast of whether or where a film grows, even where the methods agree. A rule that we built on such steps called 22 of 50 published cases of selective deposition rightly (44%), where always saying “no selectivity” gets 25."], "on_the_full_layer": {"the_layer_alone": {"room_above_the_roomiest_site_Å": 3.1, "work_function_eV": 3.84, "dipole_e_Å": 0.99}, "binding": {"doubts": ["Some of these results are doubtful; see the notes after them."], "value": {"quantity": "adsorption energy of the whole precursor, which is negative where it binds", "eV": {"r²SCAN+rVV10": -1.62, "optB88-vdW": -1.3, "rev-vdW-DF2": -1.23}, "agreement": "The slab's 3 methods with dispersion agree on the sign, and span 0.39 eV, or 24% of r²SCAN+rVV10's value."}, "held_by": "bonding of its Hf to an inhibitor's O and bonding of its Cl to the face's W", "shortest_distances_Å": {"its Cl to the face's W": 2.64, "its Hf to an inhibitor's O": 2.03}, "height_of_its_Hf_above_the_undisturbed_layer's_highest_heavy_atom_Å": 1.5, "bader_charge_of_the_bound_molecule_e": -0.09, "notes_on_the_results": {"doubts": ["The search moved inhibitors by up to 2.4 Å across the face, and the energies include that. No barrier to those moves was calculated, so the layer may block more than this shows."]}}, "reactions": [{"sort": "scission of its Hf–Cl bond", "equation": "HfCl₄ → HfCl₃* + Cl*"}, {"sort": "the reaction of a pose as DFT relaxed it", "equation": "HfCl₄ → its products* (Hf–Cl parted)", "outcome": "A pose that the learned potential had reached from the gas, with springs keeping the precursor whole, reacted as DFT relaxed it. No barrier before that pose was searched for.", "values": [{"quantity": "reaction energy with all the products on the surface, from the layer and the gas apart", "eV": {"r²SCAN+rVV10": -1.8, "optB88-vdW": -1.46, "rev-vdW-DF2": -1.41}, "agreement": "The slab's 3 methods with dispersion agree on the sign, and span 0.39 eV, or 22% of r²SCAN+rVV10's value."}], "states": [{"state": "the products on the surface", "energy_eV": -1.8, "height_of_its_Hf_above_the_undisturbed_layer's_highest_heavy_atom_Å": 1.4, "bonded_neighbours_Å": {"Hf124": "O85 2.08, C86 2.30, C87 2.47, Cl127 2.33, Cl126 2.34, Cl128 2.35"}, "bader_charges_e": {"Hf124": 2.43}, "work_function_eV": 4.65, "dipole_e_Å": 0.32}], "positions_Å": {"the products on the surface": "W74 7.36 6.05 12.76; O85 11.80 8.42 14.69; C86 10.40 8.36 14.20; C87 9.68 9.61 14.75; Hf124 10.74 8.19 16.47; Cl125 7.57 6.34 15.15; Cl126 11.25 5.94 16.85; Cl127 12.30 9.51 17.59; Cl128 8.78 8.55 17.72"}}], "not_searched": ["No further reaction was searched, since in the learned potential the precursor reacts freely with the face itself."], "rates": {"celsius": [150, 250, 350], "gas_pressure_Pa": 10, "log10_collisions_with_a_site_per_second": [4.2, 4.1, 4.1], "the_whole_molecule": {"vibrations": "estimated", "entropy_of_adsorption_J_per_mol_K_at_250_C_and_1_bar": -200, "desorption": {"log10_prefactor_per_second_at_250_C": 18.3, "arrhenius_activation_energy_eV_at_250_C": {"r²SCAN+rVV10": 1.56, "rev-vdW-DF2": 1.17, "optB88-vdW": 1.24}, "log10_rate_constant_per_second": {"r²SCAN+rVV10": [-0.2, 3.3, 5.7], "rev-vdW-DF2": [4.4, 7.1, 8.9], "optB88-vdW": [3.5, 6.4, 8.3], "spread": [4.6, 3.8, 3.2]}}, "log10_share_of_sites_taken_if_it_did_not_react": {"r²SCAN+rVV10": [0.0, -0.1, -1.7], "rev-vdW-DF2": [-0.4, -3.0, -4.8], "optB88-vdW": [-0.1, -2.3, -4.2], "spread": [0.4, 2.9, 3.1]}}, "reactions": [{"equation": "HfCl₄ → HfCl₃* + Cl*"}, {"equation": "HfCl₄ → its products* (Hf–Cl parted)", "note": "No barrier was found on the path to its product. By r²SCAN+rVV10 at 250 °C its product mostly falls back, so its rate rests on the assumed further step, and would be higher if that is quicker.", "vibrations": "estimated", "log10_rate_of_first_reaching_its_product_per_site_per_second": {"r²SCAN+rVV10": [4.2, 4.1, 4.1], "rev-vdW-DF2": [4.2, 4.1, 4.1], "optB88-vdW": [4.2, 4.1, 4.1], "spread": [0.0, 0.0, 0.0]}, "log10_rate_per_site_per_second_if_it_were_the_only_reaction": {"r²SCAN+rVV10": [4.2, 2.6, 0.0], "rev-vdW-DF2": [1.8, -1.2, -3.2], "optB88-vdW": [2.4, -0.7, -2.8], "spread": [2.4, 3.8, 3.2]}}]}}, "on_the_layer_with_one_molecule_missing": {"the_layer_alone": {"room_above_the_roomiest_site_Å": 4.3, "work_function_eV": 4.11, "dipole_e_Å": 0.76}, "binding": {"value": {"quantity": "adsorption energy of the whole precursor, which is negative where it binds", "eV": {"r²SCAN+rVV10": -2.98, "optB88-vdW": -2.64, "rev-vdW-DF2": -2.63}, "agreement": "The slab's 3 methods with dispersion agree on the sign, and span 0.35 eV, or 12% of r²SCAN+rVV10's value."}, "held_by": "bonding of its Hf to the face's W and bonding of its Cl to the face's W", "shortest_distances_Å": {"its Cl to the face's W": 2.55, "its Hf to the face's W": 2.7}, "height_of_its_Hf_above_the_undisturbed_layer's_highest_heavy_atom_Å": 0.1, "bader_charge_of_the_bound_molecule_e": -0.76}, "reactions": [{"sort": "scission of its Hf–Cl bond", "equation": "HfCl₄ → HfCl₃* + Cl*", "outcome": "DFT converged a saddle, which in the learned potential leads from the whole precursor to the products. On the way in between the inhibitors, the potential found no hump that lay above both its own top of the reaction and a level 1.1 eV under the gas.", "values": [{"quantity": "energy of the saddle, from the layer and the gas apart", "eV": {"r²SCAN+rVV10": -2.9, "optB88-vdW": -2.52, "rev-vdW-DF2": -2.54}, "agreement": "The slab's 3 methods with dispersion agree on the sign, and span 0.38 eV, or 13% of r²SCAN+rVV10's value."}, {"quantity": "barrier, from the bound precursor to the saddle", "eV": {"r²SCAN+rVV10": 0.08, "optB88-vdW": 0.11, "rev-vdW-DF2": 0.09}, "agreement": "The slab's 3 methods with dispersion span 0.03 eV, about a value near zero."}, {"quantity": "that top less the same reaction's on the clean face, each from its own reactants apart, in its own cell and at its own best site, which needn't be the same one", "eV": {"r²SCAN+rVV10": 0.12, "optB88-vdW": -0.08, "rev-vdW-DF2": 0.08}, "agreement": "The slab's 3 methods with dispersion disagree on the sign, and span 0.20 eV, or 167% of r²SCAN+rVV10's value."}, {"quantity": "reaction energy with all the products on the surface, from the layer and the gas apart", "eV": {"r²SCAN+rVV10": -3.03, "optB88-vdW": -2.59, "rev-vdW-DF2": -2.65}, "agreement": "The slab's 3 methods with dispersion agree on the sign, and span 0.44 eV, or 15% of r²SCAN+rVV10's value."}], "states": [{"state": "the reaction's top", "energy_eV": -2.9, "lengths_Å": {"Hf111–Cl113": 2.93, "Cl113–W64": 2.58}, "height_of_its_Hf_above_the_undisturbed_layer's_highest_heavy_atom_Å": 0.0, "bonded_neighbours_Å": {"W64": "Cl113 2.58, 10 W at 2.67 to 3.19, Hf111 3.31", "Hf111": "Cl112 2.35, Cl115 2.45, Cl114 2.46, Cl113 2.93, W65 2.67, W70 3.30, W69 3.30, W64 3.31", "Cl113": "W64 2.58, W81 2.75, Hf111 2.93"}, "bader_charges_e": {"W64": 0.12, "Hf111": 1.91, "Cl113": -0.68}, "work_function_eV": 4.44, "dipole_e_Å": 0.49}, {"state": "the products on the surface", "energy_eV": -3.03, "lengths_Å": {"Hf111–Cl113": 3.53, "Cl113–W64": 2.65}, "height_of_its_Hf_above_the_undisturbed_layer's_highest_heavy_atom_Å": 0.0, "bonded_neighbours_Å": {"W64": "Cl113 2.65, 10 W at 2.68 to 3.19, Hf111 3.49", "Hf111": "Cl112 2.34, Cl114 2.41, Cl115 2.41, W65 2.70, W70 3.14, W69 3.25, W64 3.49", "Cl113": "W81 2.47, W82 2.64, W64 2.65"}, "bader_charges_e": {"W64": 0.1, "Hf111": 1.88, "Cl113": -0.66}, "work_function_eV": 4.35, "dipole_e_Å": 0.57}]}, {"sort": "the reaction of a pose as DFT relaxed it", "equation": "HfCl₄ → its products* (Hf–Cl parted)", "outcome": "A pose that the learned potential had reached from the gas, with springs keeping the precursor whole, reacted as DFT relaxed it. No barrier before that pose was searched for.", "values": [{"quantity": "reaction energy with all the products on the surface, from the layer and the gas apart", "eV": {"r²SCAN+rVV10": -3.69, "optB88-vdW": -3.23, "rev-vdW-DF2": -3.29}, "agreement": "The slab's 3 methods with dispersion agree on the sign, and span 0.46 eV, or 12% of r²SCAN+rVV10's value."}], "states": [{"state": "the products on the surface", "energy_eV": -3.69, "height_of_its_Hf_above_the_undisturbed_layer's_highest_heavy_atom_Å": 0.4, "bonded_neighbours_Å": {"Hf111": "O98 2.00, O85 2.05, Cl114 2.36, Cl113 2.38, Cl112 2.79, W71 3.09, W66 3.14"}, "bader_charges_e": {"Hf111": 2.39}, "work_function_eV": 4.63, "dipole_e_Å": 0.34}], "positions_Å": {"the products on the surface": "W65 8.10 -4.90 12.75; W66 5.37 -3.19 12.66; W69 10.80 -6.56 12.65; W70 10.64 -3.76 12.65; W71 7.88 -2.15 12.73; W82 5.60 -6.07 12.66; O85 4.78 -3.12 14.75; O98 8.21 -1.67 14.89; Hf111 6.66 -2.78 15.50; Cl112 6.68 -5.50 14.84; Cl113 5.84 -0.99 16.83; Cl114 7.73 -3.83 17.32; Cl115 10.05 -5.11 14.62"}}], "not_searched": ["No further reaction was searched, since in the learned potential the precursor reacts freely with the face itself."], "rates": {"celsius": [150, 250, 350], "gas_pressure_Pa": 10, "log10_collisions_with_a_site_per_second": [4.2, 4.1, 4.1], "the_whole_molecule": {"vibrations": "estimated", "entropy_of_adsorption_J_per_mol_K_at_250_C_and_1_bar": -200, "desorption": {"log10_prefactor_per_second_at_250_C": 18.3, "arrhenius_activation_energy_eV_at_250_C": {"r²SCAN+rVV10": 2.92, "rev-vdW-DF2": 2.57, "optB88-vdW": 2.58}, "log10_rate_constant_per_second": {"r²SCAN+rVV10": [-16.5, -9.8, -5.3], "rev-vdW-DF2": [-12.3, -6.4, -2.5], "optB88-vdW": [-12.4, -6.5, -2.5], "spread": [4.2, 3.4, 2.8]}}, "log10_share_of_sites_taken_if_it_did_not_react": {"r²SCAN+rVV10": [0.0, 0.0, 0.0], "rev-vdW-DF2": [0.0, 0.0, 0.0], "optB88-vdW": [0.0, 0.0, 0.0], "spread": [0.0, 0.0, 0.0]}}, "reactions": [{"equation": "HfCl₄ → HfCl₃* + Cl*", "note": "By r²SCAN+rVV10 at 150 °C its product mostly falls back, so its rate rests on the assumed further step, and would be higher if that is quicker, as when its parts move apart on the metal or one of them desorbs.", "vibrations": "from the clean face and estimated", "over_its_transition_state_from_the_bound_molecule": {"log10_prefactor_per_second_at_250_C": 13.1, "log10_rate_constant_per_second": {"r²SCAN+rVV10": [11.6, 11.9, 12.1], "rev-vdW-DF2": [11.5, 11.8, 12.0], "optB88-vdW": [11.2, 11.6, 11.8], "spread": [0.4, 0.3, 0.3]}}, "log10_rate_per_site_per_second_if_it_were_the_only_reaction": {"r²SCAN+rVV10": [0.6, 0.6, 0.6], "rev-vdW-DF2": [0.2, 0.3, 0.3], "optB88-vdW": [-0.6, -0.4, -0.2], "spread": [1.2, 1.0, 0.8]}}, {"equation": "HfCl₄ → its products* (Hf–Cl parted)", "note": "No barrier was found on the path to its product, so its rate is an upper limit.", "vibrations": "estimated", "log10_chance_that_a_colliding_molecule_reacts_before_it_leaves": {"r²SCAN+rVV10": [0.0, 0.0, 0.0], "rev-vdW-DF2": [0.0, 0.0, 0.0], "optB88-vdW": [0.0, 0.0, 0.0], "spread": [0.0, 0.0, 0.0]}, "log10_rate_per_site_per_second_if_it_were_the_only_reaction": {"r²SCAN+rVV10": [4.2, 4.1, 4.1], "rev-vdW-DF2": [4.2, 4.1, 4.1], "optB88-vdW": [4.2, 4.1, 4.1], "spread": [0.0, 0.0, 0.0]}}]}}, "run_times": ["annealing of the layer with the learned potential PET-MAD and D3(BJ), 2 runs (110 to 123 atoms): 263 to 274 s each on 16 vCPUs (Intel Xeon).", "search for the precursor's poses on the layer with the learned potential PET-MAD and D3(BJ), 2 runs (115 to 128 atoms): 518 to 678 s each on 16 vCPUs (AMD EPYC).", "search for the precursor's reaction in the layer with the learned potential PET-MAD and D3(BJ), 2 runs (115 to 128 atoms): 1,040 to 2,719 s each on 16 vCPUs (AMD EPYC).", "r²SCAN+rVV10 relaxation of a molecule in the DFT code, with the learned potential PET-MAD choosing the steps (5 atoms): 19 s on 8 vCPUs (AMD EPYC).", "r²SCAN+rVV10 single point of a molecule in the DFT code, with a search for lower electronic states (5 atoms): 35 s on 8 vCPUs (AMD EPYC).", "r²SCAN+rVV10 relaxation, with the learned potential PET-MAD choosing the steps, 14 runs (110 to 128 atoms): 58 to 643 s each on 16 vCPUs (AMD EPYC, Intel Xeon).", "anneals by molecular dynamics, and relaxations with a learned potential, and not DFT, 5 runs (115 to 128 atoms): 148 to 190 s each on one shared H100.", "r²SCAN+rVV10 single point, with a search for lower electronic states, 10 runs (110 to 128 atoms): 745 to 2,580 s each on 16 vCPUs (AMD EPYC, Intel Xeon).", "r²SCAN+rVV10 search for a saddle in the DFT code, with the learned potential PET-MAD choosing the steps, 4 runs (115 to 128 atoms): 452 to 4,531 s each on 16 vCPUs (Intel Xeon).", "rev-vdW-DF2 single point, with a search for lower electronic states, 10 runs (110 to 128 atoms): 329 to 1,783 s each on 16 vCPUs (AMD EPYC, Intel Xeon).", "optB88-vdW single point, with a search for lower electronic states, 10 runs (110 to 128 atoms): 379 to 1,517 s each on 16 vCPUs (AMD EPYC, Intel Xeon).", "rev-vdW-DF2 single point of a molecule in the DFT code, with a search for lower electronic states (5 atoms): 25 s on 8 vCPUs (AMD EPYC).", "optB88-vdW single point of a molecule in the DFT code, with a search for lower electronic states (5 atoms): 25 s on 8 vCPUs (AMD EPYC)."]}